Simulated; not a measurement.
{"formula": "SnGe", "space_group": "F-43m", "property": "phonon-limited electrical resistivity", "method": {"name": "An attempt at harmonic phonons and their coupling to the electrons by linear response in PBEsol, with spin–orbit coupling, and then at the Boltzmann equation, whose result our own script scales to the converged plasma energy", "program": "dft"}, "notes": ["Sn and Ge are ordered here on sites with like surroundings, over which a real sample may mix them at random. The resistivity is the ordered model's. Scattering by disorder is left out, and can far outweigh the phonons', so the disordered alloy's may be many times higher.", "The second relaxation has no spin–orbit coupling.", "It's in PBEsol since we don't run r²SCAN's linear response with spin–orbit coupling.", "The remaining notes are on the crystal's structure and ground state.", "r²SCAN puts grey tin, the reference for Sn, about 0.1 eV per atom too far below white tin, the metal (against the real difference in Mehl et al., arXiv:2010.07168). So a metal's formation energy can be about 0.1 eV too high for each Sn atom, as our fit to measured intermetallics also finds, with a wide scatter. That changes its energy above the hull only where elemental Sn is a competing phase."], "caution": "Some of these results are doubtful; see the notes after them.", "structure": {"cell": {"a": 6.129}, "sites": [["Sn", "4a", 0, 0, 0], ["Ge", "4c", 0.25, 0.25, 0.25]], "relaxed_in": "r²SCAN", "starting_structure": "a calculated one from the Alexandria database"}, "values": {"resistivity_300K_microohm_cm": null}, "ground_state": {"method": "r²SCAN", "program": "dft", "energy_above_hull_meV_per_atom": 30, "magnetic_order": "none"}, "notes_on_the_results": {"notes": ["No value is given. It is a semimetal or a poor metal, with a plasma energy of 1.0 eV in PBEsol, whose few carriers depend too much on the functional and the mesh.", "The run's numbers follow all the same. They may be far off.", "The DFT code relaxed the crystal again in PBEsol, where its volume is 0.6% smaller. Linear response gave its harmonic phonons and their coupling to the electrons, with spin–orbit coupling, on a mesh that stands for a supercell 13 Å wide. The electrons' smearing of 0.4 eV, with which the phonons were calculated, can hide a weak charge-density wave. For the sums over the Fermi surface, the phonons and their coupling were interpolated onto a much denser mesh.", "By the Boltzmann equation, phonons give a perfect crystal 33.3 μΩ cm at 300 K.", "Carriers, in PBEsol: a plasma energy of 0.97 eV, 0.04 states per eV per atom at the Fermi level, and a root mean square speed of 0.49 × 10⁶ m/s.", "Scattering: λ = 0.03, and λ_tr = 0.03 with each collision counted by how much it turns the current. Half of λ_tr comes from phonons under 8.3 meV. The lifetime, by Drude's formula, is 155 fs.", "In μΩ cm, the resistivity is 1207 λ_tr over the square of the plasma energy in eV, times 0.96 for how fully 300 K excites the phonons, and times 1.00 for the rest: the current favours the states that scatter least, and the bands change within kT of the Fermi level. With only the temperature and the phonons' excitation changed, as in Ziman's formula, it rises by 0.360% per K at 300 K, and falls to 5.82 μΩ cm at 77 K, where that formula errs high. Half of the resistivity at 77 K comes from phonons under 5.2 meV.", "The mean free path, weighted by the current, is 87.8 nm. A square wire 8 nm wide along an edge of the cubic cell would have 290 μΩ cm, if its walls scatter every electron diffusely. Wires in other directions may differ: in our two tests on cubic metals, they gave up to 7% more in NiAl, and about twice as much in ReO₃.", "By Drude's formula, the resistivity is scaled from the plasma energy on the Fermi surface's mesh to the converged one. The mean free path isn't scaled, and its change with the mesh isn't given. With an eighth of the points on the mesh for the Fermi surface, the resistivity comes out 11% lower, and the wire's differs by 1%. That is usually mostly the coarser mesh's own error, and no error bar. The full mesh's density of states is within 3% of the converged one. The phonons' own mesh wasn't refined. The phonons were calculated directly at none of the wavevectors that would double the primitive cell, so an instability there could be missed.", "The remaining notes are on the crystal's structure and ground state.", "Only estimates put some other structures of this formula higher, so one may still be lower. They rest partly on a stored DFT result in the DFT code's r²SCAN+rVV10, shifted by a fit to the scale of the DFT code's r²SCAN, and partly on a structure that a learned potential relaxed, and DFT didn't.", "The ground state's bands, in r²SCAN, touch or overlap only slightly, and that functional can close a real gap."], "on_the_method": {"known_error": "In our tests on 16 heavy metals it gave 0.6 to 1.3 times the measured resistivities, and typically 0.85 times. Those runs had passed the checks that this one failed."}}, "run_times": {"this_property": ["PBEsol single point (2 atoms, 6×6×6 k-mesh): 4 s on 4 vCPUs (AMD EPYC).", "PBEsol relaxation, 2 runs (2 atoms): 6 s (12×12×12 k-mesh, 4 steps) and 7 s (15×15×15 k-mesh, 3 steps) on 4 vCPUs (AMD EPYC).", "PBEsol+SOC DFPT electron–phonon coupling with its ground state, Boltzmann resistivity and Eliashberg equations (2 atoms, 9×9×9 k-mesh, 3×3×3 q-mesh, 22×22×22 fine k- and q-mesh): 8.1 min on 16 vCPUs (AMD EPYC).", "Together these used 2.2 vCPU-hours."]}}